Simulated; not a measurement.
{"formula": "CaRu2Sb3", "space_group": "Cmcm", "property": "plasma frequency and Fermi velocity", "method": {"name": "r²SCAN", "program": "The DFT code and BoltzTraP2 26.3.1", "known_error": "In our tests on 28 metals, its plasma frequencies missed the measured ones by 13% in the median and were mostly too high, most of all in the magnets Fe and FeSn, at 1.7 and 2.6 times the measured."}, "notes": ["BoltzTraP2 interpolated the bands from 941 irreducible k-points. The sums over the Fermi surface are at 300 K, without spin–orbit coupling. The plasma frequency is Drude's, unscreened. All electrons are taken to have one mean free path λ, which isn't calculated. Correlations that make electrons heavier are left out."], "values": {"plasma_frequency_eV": 2.99, "rms_fermi_velocity_1e5_m_per_s": 3.85, "resistivity_times_mean_free_path_1e-16_ohm_m2": 24.4, "lowest_plasma_frequency_eV": 1.9, "highest_plasma_frequency_eV": 3.63, "resistivity_times_mean_free_path_along_best_axis_1e-16_ohm_m2": 18.1, "resistivity_times_mean_free_path_along_worst_axis_1e-16_ohm_m2": 48.8}, "structure": {"cell": {"a": 4.438, "b": 13.203, "c": 8.842}, "sites": [["Ca", "4c", 0, 0.1873, 0.25], ["Ru", "4a", 0, 0, 0], ["Ru", "4c", 0, 0.4834, 0.25], ["Sb", "4c", 0, 0.8789, 0.25], ["Sb", "8f", 0, 0.3784, 0.5203]], "relaxed_in": "r²SCAN", "starting_structure": "a calculated one from the Alexandria database"}, "ground_state": {"method": "r²SCAN", "program": "dft", "energy_above_hull_meV_per_atom": 111, "magnetic_order": "none"}, "notes_on_the_results": {"notes": ["The plasma frequency is 3.63 eV along a, 3.16 along c and 1.90 along b, with a root mean square of 2.99. On their own k-mesh, these sums have 0.50 states per eV and atom at the Fermi level.", "The resistivity times λ is 18.1 × 10⁻¹⁶ Ω m² along a, 21.2 along c and 48.8 along b, with a harmonic mean of 24.4."]}, "run_times": {"this_property": ["r²SCAN single point with band energies, 7 runs (12 atoms, 162 k-points): from 12 s (bands at 66 k-points) to 34 s (bands at 320 k-points) on 16 vCPUs, summing to 2.5 min.", "BoltzTraP2, band interpolation and Boltzmann transport, 4 runs (12 atoms, 6 bands): from 3 s (66 irreducible k-points) to 9 s (941 irreducible k-points) on 4 vCPUs (AMD EPYC), summing to 19 s.", "Together these used 41 vCPU-minutes."]}}